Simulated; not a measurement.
{"material": "A free film of rutile (P4₂/mnm) TiO2 with (001) faces, 10 layers of cations thick, in a 2×2 cell, at its crystal's own lattice, with 8 × (H2O taken up) on each face of the cell", "series": ["A free film of rutile (P4₂/mnm) TiO2 with (001) faces, 10 layers of cations thick, in a 2×2 cell, at its crystal's own lattice, with n × (H2O taken up) on each face of the cell. What changes is the number n.", "A free film of rutile (P4₂/mnm) TiO2 with (001) faces, 10 layers of cations thick, in a 2×2 cell, at its crystal's own lattice, with both faces ended alike. What changes is the ending.", "A free film of a compound in the phase rutile (P4₂/mnm) with (001) faces, 10 layers of cations thick, in a 2×2 cell, at its crystal's own lattice, with 8 × (H2O taken up) on each face of the cell. What changes is the compound."], "method": "Plane-wave PAW DFT in VASP 6.6.1, with static nuclei and a 600 eV cutoff, on a neutral periodic film of Ti40O96H32 with 14 Å of vacuum and a dipole correction. It was cut from the crystal's r²SCAN+rVV10 structure (indexed on a cell of 4.584, 4.584 and 2.951 Å at 90.0°, 90.0° and 90.0°), with a face of 9.168 × 9.168 Å at 90.0°. Energies are on a 1×1 k-mesh that is shifted off Γ. Levels are on a 2×2 one with Γ, which can miss a band's edge, and so are HSE06's energies, as differences from r²SCAN+rVV10's. One-shot HSE06 is HSE06's energy and levels on r²SCAN+rVV10's orbitals, without self-consistency. There is no vibrational energy, substrate or electrode. The learned potential PET-MAD, with an electrostatic term of ours, relaxed 657 arrangements of a face on 1 cut of the crystal, with the inside held, and then 48 whole films. It also relaxed 4 starts made from the forms that like films take at another thickness or strain, in a smaller cell or in a like compound. With steps from PET-MAD, r²SCAN+rVV10 relaxed 6 structures, and this is the lowest that keeps the phase. The others ended +0.11, +0.13, +0.13, +0.14 and +0.19 eV from it. No larger cell was searched, and no other phase unless this film or a like one fell into it. Its cations were cut only as they can be in the face's smallest cell. Every atom was free, with no symmetry. The other functionals' values are single points on that structure and on its crystal's. By our own marks, a film keeps its phase if at most a twentieth of its middle layers' bonds break, as few are new, and as vectors they lie within 0.35 Å of the crystal's on average. A bond that moves by over 1.2 Å counts as broken.", "known_errors": ["r²SCAN+rVV10's adsorption energies of water, with no vibrations, against 10 heats measured on oxides' powders: 39% off on average (our mark is 25%), and 10 are too large in size; the changes between them are 59% off (mark 50%), and 26 of 33 go the right way. This missed our marks.", "r²SCAN+rVV10's adsorption energies of water and ammonia, with no vibrations, against 6 from thermal desorption off single faces of TiO2 and MgO: 24% off on average (our mark is 25%), and 5 are too large in size; the changes between them are 40% off (mark 50%), and 6 of 6 go the right way. This met our marks.", "r²SCAN+rVV10's surface energies with water, against 7 measured on powders: 62% off on average (our mark is 25%), and 0 are too large in size; the changes between them are 92% off (mark 50%), and 13 of 17 go the right way. This missed our marks.", "The crystals' ionisation energies in HSE06, one-shot or self-consistent, against 9 from photoemission on oxides and GaN: 7% off on average (our mark is 10%), and 3 are too large in size; the changes between them are 71% off (mark 50%), and 24 of 27 go the right way. This missed our marks.", "A search with twice the effort, from another seed, found a lower form, by over 0.02 J/m², in 3 of 34 films with an ending or moved ions that keep their phase. The largest gain was 0.09 J/m², or 8% of their mean surface energy.", "The records give the forms so found, but a film with no such start may have missed as much.", "With hydrogen on the faces, the levels depend on which of several nearly tied arrangements is lowest. In 33 of our first 94 watered films with several forms, those within 0.1 eV of each other differed by over 0.5 eV in the vacuum's step, and by up to 1.9 eV, or 30% of an ionisation energy.", "In PBEsol, Quantum ESPRESSO's energies for each area differ from VASP's by 1.1% on average, in 82 of our bare films.", "On average over the 83 of our bare TiO2 films that had both, one-shot HSE06 differs from self-consistent HSE06 by 1.2% in the energy for each area, -0.04 eV (-0.4%) in the ionisation energy and +0.40 eV (+10.1%) in the gap.", "All these functionals put the anatase, brookite and α-PbO₂-type crystals under rutile, but calorimetry has the first two 27 and 7 meV per cation over it (Ranade et al., 2002), so comparisons of TiO2's phases are biased against rutile."], "thickness_at_the_crystal's_density_nm": 1.48, "r²SCAN+rVV10_phase": "Of the 144 bonds that its middle has as cut, it has broken 0, and it has made 0 new. As vectors they lie 0.06 Å from the crystal's. The coordination there is 6.0. So it keeps its phase.", "energies": {"about": "The film's energy over that of its crystal and the gases, for the area of its two faces, so it's their mean. The cell takes up 16 H2O, as free molecules at 0 K.", "surface_energy_J_per_m2": {"r²SCAN+rVV10": -0.311, "r²SCAN": -0.299, "PBEsol": -0.371, "LDA": -0.768, "one-shot HSE06": -0.141}, "the_compound's_usual_phase": "rutile (P4₂/mnm)", "the_film's_energy_over_that_phase's_crystal_and_the_gases_meV_per_cation": {"r²SCAN+rVV10": -81.5, "r²SCAN": -78.4, "PBEsol": -97.4, "LDA": -201.6, "one-shot HSE06": -37.1}, "coverage": "9.52 × (H2O taken up) per nm²", "energy_of_the_change_from_the_bare_film_eV": {"for": "each (H2O taken up)", "r²SCAN+rVV10": -1.298, "r²SCAN": -1.137, "PBEsol": -1.104, "LDA": -1.545, "one-shot HSE06": -0.955, "methods_agree_on_the_sign": "yes"}}, "r²SCAN+rVV10_stress": {"about": "The film's stress beyond its crystal's, as the mean of its two faces. It's positive where a face would shrink, and x is along the cell's first axis.", "surface_stress_N_per_m": {"xx": -1.27, "yy": -1.49, "xy": 0.03}}, "levels_eV": {"the_top's_vacuum_over_the_bottom's": {"r²SCAN+rVV10": -0.02, "r²SCAN": -0.02, "PBEsol": -0.01, "LDA": -0.01}, "about_the_edges": "Against the vacuum beside each face. The film's own edges are its last filled and first empty levels, wherever in the film they lie. The crystal's edges are those of the bulk, placed by the mean potential at the middle layers' cations, so they leave out surface states and confinement.", "the_film's_own_edges": {"r²SCAN+rVV10": {"top": {"ionisation_energy": 6.15, "electron_affinity": 3.72}, "bottom": {"ionisation_energy": 6.16, "electron_affinity": 3.74}, "gap": 2.42}, "one-shot HSE06": {"top": {"ionisation_energy": 6.84, "electron_affinity": 2.82}, "bottom": {"ionisation_energy": 6.86, "electron_affinity": 2.84}, "gap": 4.02}}, "the_crystal's_edges": {"r²SCAN+rVV10": {"top": {"ionisation_energy": 6.08, "electron_affinity": 3.86}, "bottom": {"ionisation_energy": 6.1, "electron_affinity": 3.88}, "gap": 2.22}, "one-shot HSE06": {"top": {"ionisation_energy": 6.76, "electron_affinity": 2.94}, "bottom": {"ionisation_energy": 6.78, "electron_affinity": 2.96}, "gap": 3.82}}, "change_in_the_crystal's_ionisation_energy_from_the_bare_film_as_the_faces'_mean": {"r²SCAN+rVV10": 0.13, "one-shot HSE06": 0.13, "methods_agree_on_the_sign": "yes"}}, "r²SCAN+rVV10_structure": {"about": "Coordinations are Hoppe's effective ones, with their weighted bond lengths. An anion's charge is Bader's, with its hydrogens'. A face's anions are those down to 1.2 Å under its outer layer of cations.", "space_group_within_0.05_A": "P1", "its_cut_leaves_two_like_faces": true, "the_crystal": {"coordination": 6.0, "bond_A": 1.954, "bader_charge_e": 2.37, "anions": ["16 O on 3 cations at 1.95 Å, -1.18 e"]}, "layers_of_cations_from_the_top": {"coordination": [5.2, 5.8, 5.9, 5.9, 6.0, 6.0, 5.9, 5.9, 5.8, 5.2], "bond_A": [1.922, 1.947, 1.949, 1.952, 1.953, 1.953, 1.952, 1.95, 1.948, 1.922], "bader_charge_e": [2.35, 2.37, 2.36, 2.37, 2.37, 2.37, 2.37, 2.36, 2.37, 2.35]}, "spacings_between_them_A": [1.428, 1.524, 1.436, 1.513, 1.438, 1.515, 1.434, 1.526, 1.424], "their_changes_from_the_crystal's_percent": [-3.2, 3.3, -2.6, 2.6, -2.5, 2.7, -2.8, 3.5, -3.5], "each_face's_anions_and_any_foreign_ones_inside": {"top": ["4 O on 2 cations at 1.86 Å, -1.16 e", "4 OH on 1 cation at 1.91 Å, -0.60 e", "4 OH on 2 cations at 2.01 Å, -0.63 e", "4 OH2 on 1 cation at 2.19 Å, +0.01 e"], "bottom": ["4 O on 2 cations at 1.86 Å, -1.16 e", "4 OH on 1 cation at 1.91 Å, -0.60 e", "4 OH on 2 cations at 2.01 Å, -0.63 e", "4 OH2 on 1 cation at 2.19 Å, +0.01 e"]}, "cell_A": [[9.168, 0.0, 0.0], [0.0, 9.168, 0.0], [0.0, 0.0, 31.8]], "fractional_positions": {"H": "0.3655 0.8203 0.7804; 0.3410 0.4227 0.7681; 0.5613 0.1919 0.7667; 0.8293 0.9251 0.7652; 0.9440 0.3426 0.7634; 0.6675 0.5578 0.7626; 0.0508 0.6783 0.7613; 0.1744 0.0544 0.7602; 0.1256 0.5410 0.7413; 0.5345 0.6287 0.7400; 0.0378 0.1263 0.7395; 0.8700 0.4680 0.7375; 0.5326 0.8824 0.7315; 0.3812 0.0306 0.7308; 0.0181 0.8750 0.7283; 0.5224 0.3740 0.7278; 0.2713 0.3767 0.2715; 0.7680 0.8745 0.2713; 0.1308 0.7195 0.2692; 0.2811 0.8681 0.2684; 0.6212 0.2820 0.2622; 0.7881 0.6240 0.2602; 0.2840 0.1207 0.2598; 0.8762 0.2096 0.2586; 0.9250 0.6962 0.2398; 0.8016 0.0729 0.2383; 0.4168 0.1929 0.2373; 0.6934 0.4077 0.2361; 0.5780 0.8234 0.2347; 0.3128 0.5593 0.2328; 0.0900 0.3262 0.2317; 0.1137 0.9296 0.2196", "O": "0.6519 0.1518 0.7561; 0.1460 0.6359 0.7557; 0.6278 0.6518 0.7549; 0.8490 0.3774 0.7547; 0.1315 0.1491 0.7545; 0.3736 0.3349 0.7543; 0.8716 0.8365 0.7541; 0.3485 0.8646 0.7534; 0.1070 0.4031 0.7092; 0.9041 0.1073 0.7083; 0.6003 0.8921 0.7079; 0.3993 0.6024 0.7078; 0.6027 0.3956 0.7076; 0.0971 0.8936 0.7073; 0.8923 0.5967 0.7073; 0.3926 0.0986 0.7072; 0.1528 0.6509 0.6624; 0.6532 0.1482 0.6623; 0.8473 0.3495 0.6623; 0.8457 0.8523 0.6621; 0.1516 0.1551 0.6621; 0.3458 0.8506 0.6621; 0.3513 0.3482 0.6618; 0.6529 0.6513 0.6614; 0.4027 0.0978 0.6162; 0.9037 0.5995 0.6161; 0.5959 0.9014 0.6160; 0.0981 0.4018 0.6160; 0.0963 0.9037 0.6160; 0.9011 0.0992 0.6159; 0.4019 0.5988 0.6157; 0.5965 0.4021 0.6156; 0.8474 0.3487 0.5696; 0.3462 0.8480 0.5695; 0.1521 0.1523 0.5695; 0.6518 0.1520 0.5694; 0.6521 0.6521 0.5694; 0.1512 0.6522 0.5693; 0.8463 0.8488 0.5692; 0.3472 0.3478 0.5692; 0.9015 0.5980 0.5234; 0.0968 0.9018 0.5233; 0.0971 0.4023 0.5232; 0.4015 0.0978 0.5231; 0.9021 0.0984 0.5230; 0.5973 0.4025 0.5230; 0.5967 0.9016 0.5230; 0.4013 0.5980 0.5229; 0.1514 0.6525 0.4767; 0.3468 0.8487 0.4767; 0.6514 0.1521 0.4766; 0.8468 0.8475 0.4766; 0.3469 0.3477 0.4766; 0.1518 0.1516 0.4766; 0.6515 0.6518 0.4766; 0.8470 0.3480 0.4765; 0.9009 0.0977 0.4305; 0.5964 0.9017 0.4305; 0.0970 0.4023 0.4304; 0.4018 0.5978 0.4303; 0.9022 0.5984 0.4303; 0.4020 0.0979 0.4302; 0.5971 0.4010 0.4302; 0.0960 0.9020 0.4302; 0.3469 0.3473 0.3840; 0.6518 0.6504 0.3839; 0.8479 0.3483 0.3839; 0.1511 0.1515 0.3838; 0.3458 0.8486 0.3838; 0.6535 0.1504 0.3837; 0.8454 0.8470 0.3837; 0.1527 0.6519 0.3836; 0.4032 0.0994 0.3381; 0.1014 0.4022 0.3380; 0.0957 0.8988 0.3378; 0.9015 0.5953 0.3376; 0.4034 0.6018 0.3374; 0.9028 0.0991 0.3374; 0.5951 0.8976 0.3374; 0.5970 0.4001 0.3374; 0.1433 0.6508 0.2926; 0.8468 0.8559 0.2923; 0.6434 0.1524 0.2923; 0.1500 0.1471 0.2920; 0.3516 0.3549 0.2918; 0.3500 0.8578 0.2918; 0.6539 0.6433 0.2914; 0.8569 0.3471 0.2908; 0.0984 0.8857 0.2467; 0.6207 0.9124 0.2455; 0.1229 0.4143 0.2453; 0.8819 0.6013 0.2452; 0.5991 0.3723 0.2450; 0.3777 0.0985 0.2449; 0.8968 0.1149 0.2441; 0.4033 0.5985 0.2436", "Ti": "0.7457 0.2292 0.7109; 0.2569 0.2705 0.7076; 0.7680 0.7554 0.7074; 0.2652 0.7531 0.7063; 0.9997 0.4979 0.6658; 0.5012 0.5143 0.6633; 0.0018 0.0154 0.6632; 0.5039 0.0049 0.6603; 0.7507 0.2633 0.6166; 0.2379 0.7519 0.6151; 0.7529 0.7446 0.6147; 0.2480 0.2503 0.6145; 0.0010 0.4975 0.5710; 0.4970 0.5006 0.5702; 0.9936 0.0033 0.5701; 0.5048 0.0003 0.5690; 0.2533 0.7534 0.5234; 0.7454 0.2492 0.5226; 0.7494 0.7500 0.5220; 0.2492 0.2502 0.5219; 0.9974 0.5025 0.4781; 0.0034 0.9953 0.4776; 0.4974 0.5003 0.4768; 0.4976 0.0036 0.4765; 0.2518 0.7456 0.4308; 0.7527 0.2512 0.4293; 0.7454 0.7506 0.4293; 0.2438 0.2524 0.4290; 0.9906 0.9987 0.3854; 0.9962 0.4996 0.3850; 0.5023 0.0051 0.3845; 0.5019 0.4869 0.3832; 0.2551 0.7463 0.3395; 0.7513 0.7346 0.3365; 0.2515 0.2367 0.3360; 0.7499 0.2509 0.3341; 0.0141 0.9971 0.2939; 0.0070 0.4795 0.2920; 0.5180 0.9949 0.2920; 0.4961 0.5206 0.2891"}}, "run_times": ["a search of the faces with the learned potential PET-MAD, 5 runs (30 to 168 atoms): 91 to 1,526 s each on 16 vCPUs (AMD EPYC, Intel Xeon).", "relaxations with the learned potential PET-MAD, 2 runs (168 atoms): 91 to 157 s each on 8 vCPUs (AMD EPYC).", "a film's PBEsol single point in Quantum ESPRESSO (30 atoms): 217 s on 16 vCPUs (AMD EPYC).", "a crystal's PBEsol single point in Quantum ESPRESSO (6 atoms): 32 s on 8 vCPUs (AMD EPYC)."]}